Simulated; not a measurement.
{"step": "CH3OH* → CH3* + OH*", "covered_by": "(EtCp)*, 3 in the cell, or 1.9 a nm²", "abbreviations": {"EtCp": "ethylcyclopentadienyl, C7H9"}, "face": "Ir(111)", "about": "Part of a network of reactions for the thermal atomic layer deposition of Ir on itself. The slab was cut from the crystal at rev-vdW-DF2's lattice (a = 3.859 Å), and is 11.1 Å thick, with its lowest 67% of atoms held. In rev-vdW-DF2's tests of this slab with Cl, CO and an adatom, a finer k-mesh than the energies' moved an energy of adsorption by up to 0.02 eV (1.0%), a wider cell (where the site was the same) by 0.05 eV (2.3%), and more held layers by 0.06 eV (2.9%), where the percentages are of those energies' mean size.", "method": "Plane-wave PAW DFT in our DFT code. rev-vdW-DF2 made the structures and vibrations, from starts that learned potentials proposed, and r²SCAN+rVV10, optB88-vdW and RPBE are single points on those structures. optB88-vdW is close kin to rev-vdW-DF2, so their agreement shows little. RPBE has no dispersion, so it binds large fragments too weakly, to the slab and to each other. A star marks what is adsorbed. Energies are electronic, with no zero-point energy unless they say so. PET-MAD ran with D3 dispersion. The slab is Ir150, with its lowest 100 atoms held, in a cell of 1.61 nm² by 30 Å, with a dipole correction. Its k-mesh is 2×2 shifted for structures and 3×3 shifted for energies, which are extrapolated from a Gaussian smearing of 0.2 eV. Each energy had a search for lower electronic states. rev-vdW-DF2's also tested for a magnet, and the other methods have spin only where it found one. In a bond or a structure the slab's atoms are marked (s) and the layer's (l), and z is from the slab's highest atom under the layer alone. Atoms count as bonded within 1.22 times the sum of their covalent radii plus 0.1 Å, and hollows of different stacking aren't told apart. Wavenumbers are with the slab held still, so by the reduced mass the stretch of a bond to one of its atoms is too low, by up to about half where that atom is much the lighter. The layer is held still too, so the stretch of a heavy atom's bond to one of its light atoms can be several times too low. The layer's copies are spectators, and whatever the equation names is added to them. Every structure has that same count, which stay whole on the slab but are arranged anew, and its energy is taken against the layer alone, as its own search arranged it, which needn't be the lowest way. What is added can squeeze the spectators into the rest of a small cell, which can cost more than on a wide face at this coverage. Only a metal atom that is added, bare or in a complex, may bond to spectators, and not if one of its ligands is their like. Any other bond to one counts as another species, and so as another step. Whether such a layer would form, or last at a process's temperature, isn't tested here. Each reactant and product is at its lowest found, in a cell of its own with the whole layer.", "the_layer_alone_in_rev-vdW-DF2": {"copies_by_their_bonds": {"C to 1 Ir (×5)": 3}}, "search": "The learned potential PET-MAD began 18 scans and 40 guesses with the bonds half made, tried tops in 112 further arrangements of the spectators, and refined the lowest. DFT tried 3 of its lowest paths, and a lower one may exist. Moves between sites, of the spectators too, are taken to be faster than the step.", "known_errors": ["Against 15 barriers of small molecules on Ru, Rh, Ir and NiAl, derived from measurements (three are those of functionals that match molecular beams, one of them RPBE), the mean absolute error was 0.41 eV (46% of the mean size) in rev-vdW-DF2, 0.50 (55%) in r²SCAN+rVV10, 0.35 (39%) in optB88-vdW and 0.16 (18%) in RPBE. On average rev-vdW-DF2 put the 7 from the gas 0.56 eV (77%) too low, the 5 splittings on the surface 0.29 eV (31%) too low and the 3 recombinations 0.28 eV (22%) too high. In rev-vdW-DF2, 29 differences between them of over 0.2 eV (0.87 on average) were 58% off, and 86% had the right sign. So rev-vdW-DF2 missed our pass mark (0.2 eV and 25%, with differences under 50% off and 85% right in sign). RPBE met it. Trends between faces are barely tested. No measured case had a halogen, a precursor or a large ligand, or was on Mo or a silicide.", "That check is of clean faces. Among spectators only two values were checked, water's binding among O on Ru and CO's barrier to burning among O on Rh (with 0.44 of a layer, against the measured 0.5), and the mean absolute error was 0.18 eV (20% of the mean size) in rev-vdW-DF2, 0.33 (37%) in r²SCAN+rVV10, 0.18 (21%) in optB88-vdW and 0.27 (30%) in RPBE. These are too few for a pass.", "A lower arrangement may exist. A fragment that is no step's reactant has seldom had such a start.", "Of 161 random states and tops on covered faces, a search twice as long from another seed found one lower by over 0.1 eV for 29 (18%), by 1.12 eV at most, and only a higher one for 25. It found one for 1 of the 2 that had none.", "In 14 random cases with no spin in the narrower cells, VASP's r²SCAN+rVV10 gave the saddles' heights over their two ends within 0.008 eV of this program's on average (1.0% of their mean size), and 0.04 eV at worst."], "outcome": "The top is a saddle that was converged on DFT's forces, with a negative curvature along its mode. DFT relaxations from its two sides gave the structures before and after it. Those could stop at 0.05 eV/Å, so either may be a shelf and no true minimum.", "top_above_the_reactants_eV": {"covered": {"rev-vdW-DF2": 1.91, "r²SCAN+rVV10": 1.95, "optB88-vdW": 1.92, "RPBE": 2.33, "range": "0.42 eV, 21% of their mean size (0.04 eV without RPBE)"}, "clean": {"rev-vdW-DF2": 2.15, "r²SCAN+rVV10": 2.31, "optB88-vdW": 2.13, "RPBE": 2.28}}, "top_above_the_free_molecule_eV": {"covered": {"rev-vdW-DF2": 1.33, "r²SCAN+rVV10": 1.28, "optB88-vdW": 1.26, "RPBE": 2.51, "range": "1.25 eV, 78% of their mean size (0.07 eV without RPBE)", "signs": "agree"}, "clean": {"rev-vdW-DF2": 1.44, "r²SCAN+rVV10": 1.41, "optB88-vdW": 1.41, "RPBE": 2.24}}, "top_above_the_products_eV": {"covered": {"rev-vdW-DF2": 2.02, "r²SCAN+rVV10": 2.17, "optB88-vdW": 2.04, "RPBE": 2.49, "range": "0.47 eV, 22% of their mean size (0.15 eV without RPBE)"}, "clean": {"rev-vdW-DF2": 2.18, "r²SCAN+rVV10": 2.41, "optB88-vdW": 2.16, "RPBE": 2.17}}, "reaction_energy_eV": {"covered": {"rev-vdW-DF2": -0.11, "r²SCAN+rVV10": -0.22, "optB88-vdW": -0.13, "RPBE": -0.16, "range": "0.11 eV, 71% of their mean size (0.11 eV without RPBE)", "signs": "agree"}, "clean": {"rev-vdW-DF2": -0.03, "r²SCAN+rVV10": -0.1, "optB88-vdW": -0.03, "RPBE": 0.11}}, "rise_of_the_top_from_the_clean_face_eV": {"rev-vdW-DF2": -0.11, "r²SCAN+rVV10": -0.13, "optB88-vdW": -0.15, "RPBE": 0.27, "range": "0.42 eV, 255% of their mean size (0.04 eV without RPBE)", "signs": "differ, but only by RPBE's"}, "rates": {"about": "By transition-state theory, at kT/h over the highest in free energy of the top and the two sides, with no tunnelling, diffusion or count of equivalent paths. Where two fragments meet, a constant is per site, and is to be multiplied by both coverages. The adsorbate's atoms vibrate harmonically on a rigid slab, with imaginary modes and those under 50 cm⁻¹ raised to that, which understates the entropy of what is loosely bound. They leave out the layer's own vibrations and the entropy of its arrangements.", "°C": [200, 300, 400], "forward": {"rev-vdW-DF2_zero_point_change_to_the_top_eV": -0.11, "rev-vdW-DF2_prefactor_over_the_top_at_300_°C_per_s": "5.6e+11", "log10_rate_constant_per_s": {"rev-vdW-DF2": [-7.5, -4.1, -1.7], "r²SCAN+rVV10": [-8.0, -4.5, -2.0], "optB88-vdW": [-7.6, -4.2, -1.7], "RPBE": [-12.0, -7.8, -4.8], "range": [4.5, 3.7, 3.1], "range_without_RPBE": [0.5, 0.4, 0.3]}}, "backward": {"rev-vdW-DF2_zero_point_change_to_the_top_eV": -0.02, "rev-vdW-DF2_prefactor_over_the_top_at_300_°C_per_s": "1.1e+12", "log10_rate_constant_per_s": {"rev-vdW-DF2": [-9.2, -5.5, -2.9], "r²SCAN+rVV10": [-10.8, -6.8, -4.0], "optB88-vdW": [-9.5, -5.7, -3.1], "RPBE": [-14.2, -9.6, -6.4], "range": [5.0, 4.1, 3.5], "range_without_RPBE": [1.6, 1.3, 1.1]}}, "from_the_gas": {"about": "Of an ideal gas that is trapped at every collision, and then either leaves or takes this step, on 15 sites a nm². It assumes a free way to where the path begins, which may be a ready hole in the layer, so the real chance may be orders of magnitude lower.", "collisions_per_site_and_s_at_10_Pa": [14000.0, 13000.0, 12000.0], "log10_chance_per_collision_if_the_way_in_is_free": {"rev-vdW-DF2": [-17.2, -14.7, -12.9], "r²SCAN+rVV10": [-16.7, -14.3, -12.6], "optB88-vdW": [-16.4, -14.1, -12.4], "RPBE": [-29.8, -25.1, -21.7], "range": [13.4, 11.0, 9.3], "range_without_RPBE": [0.8, 0.6, 0.5]}}}, "in_rev-vdW-DF2": {"apart": {"CH3OH*": "no bond to the slab", "CH3*": "C to 1 Ir", "OH*": "O to 1 Ir"}, "along_the_path": {"before": {"eV_against_the_top_on_the_structures_mesh": -1.91, "parting_C1–O5_Å": 1.42, "bonded": "no bond to the slab"}, "top": {"eV_against_the_top_on_the_structures_mesh": 0.0, "parting_C1–O5_Å": 2.15, "bonded": "O to 1 Ir"}, "after": {"eV_against_the_top_on_the_structures_mesh": -1.87, "parting_C1–O5_Å": 2.9, "bonded": "C to 1 Ir; O to 1 Ir"}}, "at_the_top": {"bonds_to_the_slab_Å": {"O5–Ir(s)": [2.06]}, "own_bonds_Å": {"C1–H2": 1.09, "C1–H3": 1.09, "C1–H4": 1.09, "O5–H6": 0.98}, "bader_charge_e": -0.28, "bader_charges_e": {"C1": -0.03, "H2": 0.03, "H3": 0.05, "H4": 0.05, "O5": -0.91, "H6": 0.52}, "work_function_eV": {"the_layer_alone": 3.85, "with_it": 3.78}, "wavenumbers_cm-1": "496i 112 144 169 203 223 384 492 526 661 828 912 1346 1369 2975 3122 3183 3530", "to_the_nearest_spectators_Å": ["O5–H(l) 2.04", "H3–H(l) 2.08", "H2–H(l) 2.20"], "structure_Å": "C1 0.00 0.00 2.58; H2 -0.93 -0.55 2.73; H3 -0.10 0.99 2.12; H4 0.76 -0.07 3.36; O5 1.13 -1.67 1.85; H6 0.43 -2.35 1.99; Ir(s) 1.38 -1.72 -0.19; H(l) 2.81 -0.64 2.38; H(l) -2.03 1.73 2.34; H(l) -3.06 -1.02 2.44"}}, "notes": ["CH3OH* is bound differently on the clean face (O to 1 Ir), so the two faces' values are of unlike states.", "Some of the clean face's values are from a cell of another width.", "In RPBE the reactant lies above the free molecule at this structure, so barriers and rates from that state mean little there."], "run_times": ["a search for a fragment's layers with the learned potential PET-MAD (262 atoms): 4,219 s on 16 vCPUs (AMD EPYC).", "anneals by molecular dynamics, and relaxations with a learned potential, and not DFT (198 atoms): 129 s on one shared H100.", "relaxations with a learned potential, and not DFT (198 atoms): 2 s on one shared H100.", "rev-vdW-DF2 relaxation of a slab in our DFT code, 4 runs (198 atoms): 288 to 540 s each on 16 vCPUs (AMD EPYC).", "a run of our DFT code that needed more memory, 2 runs (198 atoms): 354 to 375 s each on 16 vCPUs (AMD EPYC).", "rev-vdW-DF2 single point on a slab in our DFT code, with a search for lower electronic states, 3 runs (198 to 204 atoms): 757 to 1,370 s each on 32 vCPUs (AMD EPYC).", "a search for a fragment's poses with the learned potential PET-MAD (156 atoms): 362 s on 16 vCPUs (AMD EPYC).", "a search for a step's saddles with the learned potential PET-MAD, 2 runs (156 to 204 atoms): 6,419 to 7,093 s each on 16 vCPUs (AMD EPYC).", "a search for a fragment's poses among spectators with the learned potential PET-MAD (204 atoms): 919 s on 16 vCPUs (AMD EPYC).", "rev-vdW-DF2 search for a saddle and its ends in our DFT code, with the learned potential PET-MAD choosing the steps, 2 runs (204 atoms): 1,549 to 3,149 s each on 16 vCPUs (AMD EPYC).", "r²SCAN+rVV10 single point on a slab in our DFT code, with a search for lower electronic states (198 atoms): 1,107 s on 16 vCPUs (AMD EPYC).", "optB88-vdW single point on a slab in our DFT code, with a search for lower electronic states (198 atoms): 340 s on 16 vCPUs (AMD EPYC).", "RPBE single point on a slab in our DFT code, with a search for lower electronic states (198 atoms): 311 s on 16 vCPUs (AMD EPYC).", "rev-vdW-DF2 single point on a slab in our DFT code, with a search for lower electronic states (198 atoms): 130 s on 16 vCPUs (AMD EPYC).", "r²SCAN+rVV10 single point on a slab in our DFT code, with a search for lower electronic states (204 atoms): 604 s on 32 vCPUs (AMD EPYC).", "optB88-vdW single point on a slab in our DFT code, with a search for lower electronic states (204 atoms): 160 s on 32 vCPUs (AMD EPYC).", "RPBE single point on a slab in our DFT code, with a search for lower electronic states (204 atoms): 171 s on 32 vCPUs (AMD EPYC).", "rev-vdW-DF2 force constants of an adsorbate by finite differences in our DFT code (204 atoms): 2,644 s on 16 vCPUs (AMD EPYC)."]}